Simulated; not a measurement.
{"formula": "Ba2LaBiO6", "space_group": "C2/m", "property": "point defect", "of": {"defect": "N on O's site", "site": ["O", "8j", 0.043, 0.2613, 0.3099]}, "method": {"name": "DD-RSH-CAM supercell at one k-point, with the atoms held where r²SCAN left them after a search in PBEsol, and corrected for its size", "program": "VASP 6.6.1, with our DFT code for the band gap and the permittivities, and pydefect 0.10.1 for the correction", "known_error": "Four deep acceptors' levels were 0.4 to 1.2 eV deeper than measured."}, "notes": ["Only the nearest neighbours are listed, so longer bonds may be left out.", "In our tests on nine oxides of Zn, Cd or main-group metals, DD-RSH-CAM's gap was always wider than the measured one, by 0.7 eV on average. So this gap may be too wide, and levels may lie nearer one edge or both than is given.", "The remaining notes are on the crystal's structure and ground state.", "The gap in r²SCAN is typically 20 to 30% too narrow, by our tests."], "caution": "Some of these results are doubtful; see the notes after them.", "values": {"host_band_gap_eV": 4.63, "stable_charges": null, "transition_levels": [{"charges": "+3/+2", "above_valence_band_eV": 0.53, "below_conduction_band_eV": 4.1}, {"charges": "+2/0", "above_valence_band_eV": null, "below_conduction_band_eV": null}, {"charges": "0/-1", "above_valence_band_eV": 2.87, "below_conduction_band_eV": 1.76}]}, "structure": {"cell": {"a": 10.715, "b": 6.205, "c": 6.27, "beta": 125.11}, "sites": [["Ba", "4i", 0.2475, 0, 0.739], ["La", "2a", 0, 0, 0], ["Bi", "2d", 0, 0.5, 0.5], ["O", "4i", 0.266, 0, 0.1887], ["O", "8j", 0.043, 0.2613, 0.3099]], "relaxed_in": "r²SCAN", "starting_structure": "a calculated one from the Materials Project"}, "ground_state": {"method": "r²SCAN", "program": "our DFT code", "energy_above_hull_meV_per_atom": 0, "magnetic_order": "none"}, "notes_on_the_results": {"notes": ["Charges from +3 to −1 were calculated, in a supercell of 60 atoms whose images lie 10.7 Å apart. There, at one mean-value k-point, away from Γ, VASP relaxed 16 defect structures with PBEsol, and then, with r²SCAN, the best at each charge that the defect held. A relaxation stops, often at its first step in the second functional, once it is predicted to gain under 4 meV more in the first or 8 meV in the second, and that gain is counted. One that runs out of steps may have up to 50 meV left. The size correction (after Kumagai and Oba) uses a static permittivity of 19 to 29 by axis. Of two sites it is on the one that is lowest at a charge of −1, by 0.09 eV in PBEsol. Its other charges were started only there, and on another site its levels may differ.", "VASP then ran DD-RSH-CAM on five of the defect's structures and on the perfect cell, with the atoms held. Those are the states that were stable in r²SCAN or might become so, and the hybrid hasn't tested any other charge. The valence-band top is the perfect cell's highest level, moved by r²SCAN's step from its k-point to the true top, and the gap of 4.6 eV is DD-RSH-CAM's by our DFT code. These values leave out spin–orbit coupling, which narrows the ground state's gap by 0.03 eV. DD-RSH-CAM's share of exact exchange falls from 100% at short range to 22% at long range, which is the inverse of the crystal's electronic permittivity, and is half way between at 0.4 Å.", "At a charge of +1 it was run only without spin, between two states that have spin. So a lower state there may have been missed, and the level that skips it isn't settled.", "As the Fermi level rises through the gap, the defect's charge seems to go from +3 to +2, then 0, then −1. (+3/+2) lies 0.53 eV above the valence-band top and 4.10 eV below the conduction-band bottom. (+2/0) isn't settled, and came out 2.68 eV above the valence-band top and 1.95 eV below the conduction-band bottom. It takes more than one electron at once (negative U), and there the charge +1 lies 0.28 eV higher. (0/−1) lies 2.87 eV above the valence-band top and 1.76 eV below the conduction-band bottom.", "Counting from the valence-band top, the study from r²SCAN's energies, in HSE06's gap of 3.5 eV, has (+3/+2) at 0.82 eV; (+2/0) at 1.67 eV; (0/−1) at 2.05 eV. That puts (+3/+2) 2.68 eV, (+2/0) 1.83 eV and (0/−1) 1.45 eV below HSE06's conduction-band bottom.", "At a charge of −1, it has 1 Bi at 2.09 Å, 1 La at 2.30 Å and 2 Ba at 2.90 Å, where O had 1 Bi at 2.11 Å, 1 La at 2.36 Å and 2 Ba at 2.81 to 2.85 Å. At a charge of 0, with one unpaired electron and 81% of the atoms' spin on one N, it has 1 Bi at 2.14 Å, 1 La at 2.44 Å and 2 Ba at 2.87 to 2.91 Å, where O had 1 Bi at 2.11 Å, 1 La at 2.36 Å and 2 Ba at 2.81 to 2.85 Å. At a charge of +2, with one unpaired electron and 58% of the atoms' spin on one N, it has 2 O at 1.35 Å, where O had 1 Bi at 2.11 Å, 1 La at 2.36 Å and 2 Ba at 2.81 to 2.85 Å (of which 2 Ba are now 3.57 to 4.46 Å away, 1 La is now 2.66 Å away and 1 Bi is now 2.63 Å away), and lies 1.3 Å off the site, and one O atom has moved 1.5 Å towards the defect's site. At a charge of +3, it has 1 O at 1.24 Å and 1 Bi at 2.24 Å, where O had 1 Bi at 2.11 Å, 1 La at 2.36 Å and 2 Ba at 2.81 to 2.85 Å (of which 2 Ba are now 3.77 to 4.32 Å away and 1 La is now 2.87 Å away), and lies 1.3 Å off the site, and 2 O atoms have moved 0.8 to 1.0 Å off their sites.", "At a charge of +2, DD-RSH-CAM leaves a force of 1.0 eV/Å, net of any in the perfect cell, on an atom, so that state might gain up to some tenths of an eV by relaxing.", "At a charge of +3 at least one starting structure didn't settle, or rearranged the whole cell, and is left out."]}, "run_times": {"this_property": ["Our DFT code, r²SCAN DFPT permittivity and Born charges with their ground state (10 atoms, 96 k-points, further k-points of its own for the field's response): 19 s on 16 vCPUs (AMD EPYC).", "Our DFT code, RPA@r²SCAN dielectric matrix at one q-point with its ground state (10 atoms, 4 k-points, 711 empty bands, 150 eV screening cutoff): 15 s on 16 vCPUs (AMD EPYC).", "Our DFT code, DD-RSH-CAM single point (10 atoms, 60 k-points): 68 s on 16 vCPUs (AMD EPYC).", "Our DFT code, DD-RSH-CAM's screened stand-in single point with band energies (10 atoms, 60 k-points, bands at 6 k-points): 2.1 min on 16 vCPUs (AMD EPYC).", "Our DFT code, r²SCAN single point (10 atoms, 60 k-points): 8 s on 4 vCPUs (AMD EPYC).", "Our DFT code, HSE06 single point with band energies (10 atoms, 60 k-points, bands at 6 k-points): 86 s on 16 vCPUs (AMD EPYC).", "Our DFT code, r²SCAN single point with band energies (10 atoms, 5×5×5 k-mesh, bands at 4 k-points): 12 s on 4 vCPUs (AMD EPYC).", "Our DFT code, r²SCAN DFPT Γ-point phonons, permittivity and Born charges with their ground state (10 atoms, 96 k-points, further k-points of its own for the field's response): 30 s on 16 vCPUs (AMD EPYC).", "pydefect, finite-size charge corrections, 21 runs: 2 to 4 s each on 4 vCPUs, summing to 50 s.", "Its runs, timed or not, include those on the perfect crystal, and the semilocal search for the defect's structures."]}}